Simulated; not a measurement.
{"formula": "InAl2P3", "space_group": "Cc", "property": "spontaneous polarisation and its reversal", "method": {"name": "r²SCAN, with a search for a non-polar structure from which the Berry phase could be followed, at 0 K", "program": "The DFT code, with our own scripts for that search", "known_error": "The error of these figures isn't known, since our tests against measurement counted no such run."}, "notes": ["Of six far references that were found, DFT was given only the one that a learned potential, PET-OMat, chose after relaxing each itself. No value here is the potential's.", "The search can miss a real ferroelectric, as in our tests it did NaNO₂, which reverses by turning its groups.", "The remaining notes are on the crystal's structure and ground state.", "The gap in r²SCAN is typically 20 to 30% too narrow, by our tests."], "caution": "Some of these results are doubtful; see the notes after them.", "values": {"spontaneous_polarisation_μC_per_cm2": null, "switching_barrier_upper_bound_meV_per_atom": null, "polar_well_depth_upper_bound_meV_per_atom": null, "ideal_switching_field_upper_bound_MV_per_cm": null}, "structure": {"cell": {"a": 6.87, "b": 11.917, "c": 6.865, "beta": 109.34}, "sites": [["In", "4a", 0, 0.0863, 0], ["Al", "4a", 0.0002, 0.4172, 1], ["Al", "4a", 0.0007, 0.2535, 0.5006], ["P", "4a", 0.1067, 0.4179, 0.3672], ["P", "4a", 0.1331, 0.2609, 0.869], ["P", "4a", 0.137, 0.093, 0.3906]], "relaxed_in": "r²SCAN", "starting_structure": "a calculated one from the Alexandria database"}, "ground_state": {"method": "r²SCAN", "program": "dft", "energy_above_hull_meV_per_atom": 3, "magnetic_order": "none"}, "notes_on_the_results": {"notes": ["This run failed a check, so its figures are only in these notes, as calculated, and aren't given as values. The non-polar structure that was found is so distant that, without a firm path to it, it says little of the polar well.", "No polarisation or barrier is given. The reference is a non-polar structure halfway to the reversed crystal, but on the way to it the gap closes, or falls under 0.15 eV, in r²SCAN (whose gaps are usually too narrow). Each atom is taken straight to a nearby place of its kind in the reversed copy, so routes on which a group turns far, and most on which layers slide, aren't tried.", "Relaxed with its symmetry held, the reference has space group P-1, and came out 532 meV per atom above the crystal.", "With its own axes and origin, it has a = 6.635 Å, b = 6.664 Å, c = 6.691 Å, alpha = 75.2°, beta = 63.75° and gamma = 75.15°, with In at 1a (0, 0, 0), In at 1h (0.5, 0.5, 0.5), Al at 1c (0, 0.5, 0), Al at 1g (0, 0.5, 0.5), Al at 2i (0.3483, 0.1037, 0.2162), P at 2i (0.0542, 0.7488, 0.7072), P at 2i (0.2786, 0.2211, 0.5608) and P at 2i (0.3461, 0.7802, 0.1191).", "The reference lies so high that it says little of how firmly the crystal is polar, and no depth is given for the polar well.", "The search found only far references, which take a large shear, or a shift of over 1.2 Å for some atom or 0.56 Å as a root mean square. A real crystal may well not switch by so long a route."]}, "run_times": {"this_property": ["The learned potential PET-OMat, screening of polarisation-switching paths (12 atoms, 6 paths): 45 s on 4 vCPUs (AMD EPYC).", "r²SCAN relaxation, 3 runs (12 atoms): from 11 s (80 k-points, 5 steps) to 40 s (180 k-points, 19 steps) on 16 vCPUs (AMD EPYC), summing to 76 s.", "r²SCAN single point (12 atoms, 180 k-points): 9 s on 16 vCPUs (AMD EPYC).", "r²SCAN single point with band energies, 4 runs (12 atoms, 120 k-points): from 9 s (bands at 45 k-points) to 13 s (bands at 260 k-points) on 16 vCPUs (AMD EPYC), summing to 43 s.", "r²SCAN single point with Berry-phase polarisation, 5 runs (12 atoms, 7×7×7 k-mesh): 37 to 52 s each on 16 vCPUs (AMD EPYC), summing to 3.9 min.", "r²SCAN single point with Berry-phase polarisation, stopped by an error, 2 runs (12 atoms, 7×7×7 k-mesh): 39 to 41 s each on 16 vCPUs (AMD EPYC).", "Together these used 2.0 vCPU-hours."]}}